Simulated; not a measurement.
{"formula": "InP", "space_group": "F-43m", "property": "sound speeds, the Debye temperature, and rough estimates of the thermal conductivity", "method": {"name": "Christoffel's equation for sound, starting from the crystal as relaxed in PBEsol", "program": "dft", "run_in": "PBEsol", "by_quantity": ["Debye temperature, longitudinal speed of sound, transverse speed of sound: PBEsol, from the elastic constants"], "in_general": "The elastic constants, from strained cells in the ground state's own method, give the speeds and the Debye temperature. Cahill's model gives the conductivity of a glass, and Slack's formula a rough one for the crystal, with no scattering calculated and the anharmonicity guessed from Poisson's ratio. In our test on 51 measured crystals, with r²SCAN's elastic constants, Slack's was typically off by a factor of 2.6, either way. The ground state's own program gives the stresses. Our own scripts fit the elastic constants to them, and apply the published formulas."}, "structure": {"cell": {"a": 5.878}, "sites": [["In", "4a", 0, 0, 0], ["P", "4c", 0.25, 0.25, 0.25]], "relaxed_in": "PBEsol", "starting_structure": "a measured one from the Crystallography Open Database"}, "values": {"longitudinal_sound_speed_of_a_polycrystal_in_km/s": 4.8, "shear_sound_speed_of_a_polycrystal_in_km/s": 2.6, "Debye_mean_of_the_sound_speeds_in_km/s": 2.87, "highest_sound_speed_in_any_direction_in_km/s": 5.11, "lowest_sound_speed_in_any_direction_in_km/s": 2.09, "acoustic_impedance_of_a_polycrystal_in_MRayl": 22.9, "Debye_temperature_from_the_elastic_constants_in_K": 291, "least_lattice_thermal_conductivity_at_300_K_by_Cahill's_model_in_W/(m_K)": 0.6, "lattice_thermal_conductivity_at_300_K_by_Slack's_formula_in_W/(m_K)": 11.6}, "notes_on_the_results": {"notes": ["Sound, from the elastic constants by the DFT code's PBEsol: in a polycrystal 4.80 km/s lengthwise and 2.60 in shear, from a bulk modulus of 66.8 GPa, a shear modulus of 32.2 GPa and a density of 4.77 g/cm³. Its acoustic impedance is 22.9 MRayl.", "The three waves' speeds in km/s are 4.46, 3.01 and 3.01 along a. Over all directions they range from 2.09 to 5.11.", "Debye temperature: 291 K, from a mean speed of 2.87 km/s, which is over the single crystal's directions and weights the slowest waves most.", "Cahill's model gives 0.60 W/(m K) at 300 K for the conductivity that its lattice would have as a glass, which is roughly the least that it could have.", "Slack's formula gives 12 W/(m K) at 300 K, for 2 atoms in the primitive cell and a Grüneisen parameter of 1.73, which is only guessed from Poisson's ratio, 0.29. No scattering of phonons was calculated."]}, "run_times": {"this_calculation": ["PBEsol relaxation in a fixed cell for the elastic constants, 2 runs (2 atoms, 1,024 k-points, 3 steps): 8 to 13 s each on 4 vCPUs (Intel Xeon)."]}}